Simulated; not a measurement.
{"subject": "A step of wet etching: the Si–Ge bond of Si(OH)₃–GeH₃, attacked in water by HF₂⁻ with NH₄⁺, with 3 further water molecules", "context": "The cluster is a free molecule that stands for one site of SiGe, with no lattice to hold it. The etchant is met in buffered HF. Clusters and etchants are crossed systematically, so this needn't be a workable etch, and one step's rate isn't a film's etch rate.", "cluster_smiles": "O[Si:1](O)(O)[GeH3:2]", "etchant_smiles": "[F-:3].F.[NH4+]", "numbered_atoms": "1 is the centre, 2 leaves it, and 3 or an atom like it attacks. Protons on N, O, S and halogens are free to move, so the names are of the starting forms.", "total_charge": 0, "method": {"search": "A learned potential (OrbMol-v2), with a correction for the solvent that we fitted to DFT, searched at random for the complexes, intermediates and saddles, with protons passing directly or by way of the other molecules. It kept only paths on which the named etchant breaks the named bond, though a water may bind the centre too, and which leave the cluster's other bonds whole. So an attack by another of the molecules, on another bond or on a capping group may be faster. Most of that search ran on a quicker network that we taught to copy the potential, which then refined the lowest. All structures are closed shells, so no path by way of radicals, or of the solid's own electrons and holes, was searched.", "structures_and_vibrations": "B3LYP-D4 in PySCF, in a C-PCM continuum of water with SMD's radii (but at least 2 Å for metals), then converged the lowest candidates, followed each saddle downhill to both its ends by relaxations in short steps, and gave the vibrations, by differences of its forces. Its basis is def2-SVP on H to F, and def2-TZVP on heavier atoms without the main groups' f functions, with diffuse functions on N, chalcogens and halogens. Every structure, vibration and energy here is from DFT or beyond. ", "energies": "Final energies are single points by PySCF, in the def2-TZVPD basis with density fitting, in SMD's continuum of water at 25 °C, with SMD18's radii for Br and I and at least 2 Å for each metal. Elements past Kr have def2's scalar-relativistic core potentials, and there is no other relativity, no spin–orbit coupling and no counterpoise correction. The second continuum is C-PCM, with 1.2 times the van der Waals radii (1.32 Å for H, and at least 2.4 Å for metals) and no surface tensions. The values in a vacuum are on the same structures. There most ions with two or more negative charges don't bind their last electrons, which only the basis holds in. CCSD(T) is a composite estimate of its basis limit in a vacuum, with ωB97M-V's solvation energy added: Hartree–Fock in quadruple zeta, MP2's correlation extrapolated from triple and quadruple zeta (both by PySCF), and Psi4's DLPNO-CCSD(T) less its local MP2 in triple zeta, with its normal cut-offs, but for a tight one on pairs and looser ones on triples. The bases are jun-cc-pV(n+d)Z for H, B to F and Al to Cl, cc-pwCVnZ for the d block, and aug-cc-pwCVnZ less its highest diffuse shell for the heavier p block, with core potentials from Cu on. The d block's outer cores and the heavier p block's d shells are correlated, and other cores are frozen. On 14 small reactions of ours, the local approximation was 0.014 eV (0.6% of their mean size) from canonical CCSD(T) on average, and at most 0.04 eV (3%), and bound every complex a little too weakly.", "charges_and_bond_orders": "Charges, Wiberg's bond orders (both in intrinsic atomic orbitals) and frontier levels are ωB97M-V's in SMD. Atoms are numbered by their lines in that point's own structure, and angles are in degrees.", "free_energies": "A free energy adds to each method's energy the zero-point and thermal terms of a rigid rotor and harmonic oscillator, with Grimme's free-rotor entropy for soft modes, at 1 mol/L. Each state is the lowest arrangement that was found for it, with no symmetry number or entropy of conformers, so values are for one bond. Changes of conformer and of hydrogen bonds, the moves of protons away from an intermediate's centre or within the reactants' and products' complexes, and a metal's uptake of water are all taken to be fast.", "barriers_and_rates": "The barrier is the largest rise in free energy along the path, from the separate reactants, their complex, or any intermediate that is reached before that rise's top. B3LYP-D4, with estimated thermal terms, judges which minima off the path are so reached. But where such a minimum seemed deep enough to raise the barrier, and its way in lay within about 30 kJ/mol of that top, ωB97M-V at 25 °C settles it for all methods. Every method's barrier is along the path that is lowest by ωB97M-V, which needn't be its own lowest. Rates are Eyring's, with no tunnelling or recrossing. The continuum is that of pure water at 25 °C at every temperature, which is a rough stand-in for a hot or concentrated bath, and its own entropy is counted in the energy. Bringing molecules together costs a gas's entropy here, so a barrier from the separate reactants probably grows too fast with temperature, by roughly 15 kJ/mol in 100 K, and these rates give no reliable activation energy."}, "known_errors": "These calculations missed their check against measurements, in every method. On 31 measured rates of molecules in water, ωB97M-V's barriers are 13 kJ/mol (17%) off on average, which is over a hundredfold in rate. It orders 49 of 53 clearly different pairs of molecules' rates rightly, but its differences are about as far off as the measured ones are large. Against 19 etch rates of Si, Ge and their compounds, each taken as one site's barrier, it's 27 kJ/mol (30%) off, and orders only 16 of 21 clear pairs rightly, so it doesn't predict selectivities. Its 22 activation energies are 30 kJ/mol (51%) too low on average. No molecule tested an oxidation, fluoride's attack on Si, or any bond of Si or Ge but Si–O, and nothing tested HfO₂, ZrO₂, a low-k film or any III–V compound but AlN. For bonds of Ge, ωB97M-V rightly makes SiGe slower than Si in TMAH, but with a barrier 40 kJ/mol (46%) too high. That of Ge in H₂O₂ is 57 (83%) too high, which wrongly makes it slower than Si there, though it really etches far faster. In our own tests, three new searches in place of the one, with an earlier and less thorough way of following them up, moved 102 barriers by 4 kJ/mol (6%) on average, 13 of them by over 10, and by at most 26. Converging and vibrating the structures again in a triple-zeta basis on every atom moved 21 smaller cases' barriers by 1.2 kJ/mol (1.4%) on average, and by at most 4. The forces leave out the grid's response. Adding it, on a finer grid, moved 34 structures' free energies by 0.3 kJ/mol on average (0.4% of a typical barrier), and by at most 3.", "separate_reactants": {"about": "The zero of every level is the cluster alone at 1 mol/L, and the etchant together with its waters at 1 mol/L, each in the continuum. That leaves out the coming together of HF₂⁻ and NH₄⁺ from a dilute bath, whose free energy is +11 kJ/mol by ωB97M-V at 1 mol/L, from three waters round each.", "cluster": {"centre": "Si2", "centre's_charge": 1.61, "centre's_neighbours": [{"atoms": "Si2–Ge5", "group": "GeH₃, which leaves", "length_ang": 2.386, "bond_order": 0.88, "charge": 0.12}, {"atoms": "Si2–O1", "group": "OH", "length_ang": 1.647, "bond_order": 0.74, "charge": -0.92, "hydrogen_bonds_accepted": 0, "angle_from_the_leaving_atom": 112}, {"atoms": "Si2–O3", "group": "OH", "length_ang": 1.647, "bond_order": 0.74, "charge": -0.92, "hydrogen_bonds_accepted": 0, "angle_from_the_leaving_atom": 112}, {"atoms": "Si2–O4", "group": "OH", "length_ang": 1.647, "bond_order": 0.74, "charge": -0.92, "hydrogen_bonds_accepted": 0, "angle_from_the_leaving_atom": 112}], "highest_filled_eV": -9.786, "lowest_empty_eV": 0.733}, "etchant_with_its_waters": {"molecules": "HF₂⁻ + NH₄⁺ + 3 H₂O", "highest_filled_eV": -11.541}}, "mechanism": "associative: the centre takes a new group, and the bond breaks afterwards", "lowest_path_found": [{"point": "the reactants' complex", "molecules": "GeSiH₆O₃ + HF₂⁻ + NH₄⁺ + 3 H₂O", "free_energy_at_25_C_kJ_per_mol": {"ωB97M-V": 10.1, "PBE0-D3(BJ)": 5.2, "r²SCAN-D4": 3.7, "LC-ωPBE-D3(BJ)": 11.7, "ωB97M-V in C-PCM": 7.6}, "energy_without_thermal_terms_by_ωB97M-V_kJ_per_mol": -53.6, "centre": "Si2", "centre's_charge": 1.55, "centre's_neighbours": [{"atoms": "Si2–Ge5", "group": "GeH₃, which leaves", "length_ang": 2.378, "bond_order": 0.91, "charge": 0.15}, {"atoms": "Si2–O1", "group": "OH", "length_ang": 1.654, "bond_order": 0.72, "charge": -0.92, "hydrogen_bonds_accepted": 1, "angle_from_the_leaving_atom": 112}, {"atoms": "Si2–O3", "group": "OH", "length_ang": 1.64, "bond_order": 0.78, "charge": -0.94, "hydrogen_bonds_accepted": 0, "angle_from_the_leaving_atom": 107}, {"atoms": "Si2–O4", "group": "OH", "length_ang": 1.642, "bond_order": 0.78, "charge": -0.94, "hydrogen_bonds_accepted": 0, "angle_from_the_leaving_atom": 107}]}, {"point": "saddle 1", "what": "Between the two ends of its descents, Si2–F7 forms.", "unstable_mode_per_cm": "117i", "that_mode_mostly_changes": ["Si2–F7"], "free_energy_at_25_C_kJ_per_mol": {"ωB97M-V": 41.5, "PBE0-D3(BJ)": 44.8, "r²SCAN-D4": 40.0, "LC-ωPBE-D3(BJ)": 43.2, "ωB97M-V in C-PCM": 49.3}, "energy_without_thermal_terms_by_ωB97M-V_kJ_per_mol": -25.6, "centre": "Si2", "centre's_charge": 1.56, "centre's_neighbours": [{"atoms": "Si2–Ge5", "group": "GeH₃, which leaves", "length_ang": 2.379, "bond_order": 0.89, "charge": 0.14}, {"atoms": "Si2–O1", "group": "OH", "length_ang": 1.657, "bond_order": 0.74, "charge": -0.91, "hydrogen_bonds_accepted": 0, "angle_from_the_leaving_atom": 118}, {"atoms": "Si2–O3", "group": "OH", "length_ang": 1.676, "bond_order": 0.69, "charge": -0.88, "hydrogen_bonds_accepted": 1, "angle_from_the_leaving_atom": 120}, {"atoms": "Si2–O4", "group": "OH", "length_ang": 1.688, "bond_order": 0.67, "charge": -0.9, "hydrogen_bonds_accepted": 1, "angle_from_the_leaving_atom": 99}, {"atoms": "Si2–F7", "group": "F", "length_ang": 2.269, "bond_order": 0.18, "charge": -0.67, "hydrogen_bonds_accepted": 2, "angle_from_the_leaving_atom": 80}]}, {"point": "intermediate 1", "what": "an adduct", "molecules": "GeSiH₆O₃F⁻ + HF + NH₄⁺ + 3 H₂O", "free_energy_at_25_C_kJ_per_mol": {"ωB97M-V": 33.5, "PBE0-D3(BJ)": 32.8, "r²SCAN-D4": 27.1, "LC-ωPBE-D3(BJ)": 36.0, "ωB97M-V in C-PCM": 27.5}, "energy_without_thermal_terms_by_ωB97M-V_kJ_per_mol": -37.4, "centre": "Si2", "centre's_charge": 1.6, "centre's_neighbours": [{"atoms": "Si2–Ge5", "group": "GeH₃, which leaves", "length_ang": 2.401, "bond_order": 0.85, "charge": 0.09}, {"atoms": "Si2–O1", "group": "OH", "length_ang": 1.765, "bond_order": 0.54, "charge": -0.89, "hydrogen_bonds_accepted": 1, "angle_from_the_leaving_atom": 93}, {"atoms": "Si2–O3", "group": "OH", "length_ang": 1.706, "bond_order": 0.65, "charge": -0.85, "hydrogen_bonds_accepted": 2, "angle_from_the_leaving_atom": 119}, {"atoms": "Si2–O4", "group": "OH", "length_ang": 1.695, "bond_order": 0.68, "charge": -0.88, "hydrogen_bonds_accepted": 1, "angle_from_the_leaving_atom": 122}, {"atoms": "Si2–F7", "group": "F", "length_ang": 1.76, "bond_order": 0.46, "charge": -0.66, "hydrogen_bonds_accepted": 0, "angle_from_the_leaving_atom": 90}]}, {"point": "saddle 2", "what": "Between the two ends of its descents, Si2–Ge5 breaks.", "unstable_mode_per_cm": "72i", "that_mode_mostly_changes": ["Si2–Ge5"], "free_energy_at_25_C_kJ_per_mol": {"ωB97M-V": 39.5, "PBE0-D3(BJ)": 42.0, "r²SCAN-D4": 35.1, "LC-ωPBE-D3(BJ)": 61.1, "ωB97M-V in C-PCM": 36.2}, "energy_without_thermal_terms_by_ωB97M-V_kJ_per_mol": -19.7, "centre": "Si2", "centre's_charge": 1.91, "centre's_neighbours": [{"atoms": "Si2–Ge5", "group": "GeH₃, which leaves", "length_ang": 3.167, "bond_order": 0.25, "charge": -0.35}, {"atoms": "Si2–O1", "group": "OH", "length_ang": 1.638, "bond_order": 0.76, "charge": -0.9, "hydrogen_bonds_accepted": 0, "angle_from_the_leaving_atom": 83}, {"atoms": "Si2–O3", "group": "OH", "length_ang": 1.651, "bond_order": 0.72, "charge": -0.87, "hydrogen_bonds_accepted": 1, "angle_from_the_leaving_atom": 82}, {"atoms": "Si2–O4", "group": "OH", "length_ang": 1.651, "bond_order": 0.71, "charge": -0.87, "hydrogen_bonds_accepted": 1, "angle_from_the_leaving_atom": 82}, {"atoms": "Si2–F6", "group": "F", "length_ang": 1.63, "bond_order": 0.57, "charge": -0.61, "hydrogen_bonds_accepted": 0, "angle_from_the_leaving_atom": 179}]}, {"point": "intermediate 2", "what": "an intermediate with the bond broken and a new group on the centre", "molecules": "SiH₃O₃F + GeH₃⁻ + HF + NH₄⁺ + 3 H₂O", "free_energy_at_25_C_kJ_per_mol": {"ωB97M-V": 20.3, "PBE0-D3(BJ)": 18.4, "r²SCAN-D4": 6.8, "LC-ωPBE-D3(BJ)": 39.9, "ωB97M-V in C-PCM": 21.1}, "energy_without_thermal_terms_by_ωB97M-V_kJ_per_mol": -29.6, "centre": "Si2", "centre's_charge": 1.99, "centre's_neighbours": [{"atoms": "Si2–Ge5", "group": "GeH₃, which leaves", "length_ang": 4.254, "bond_order": 0, "charge": -0.35}, {"atoms": "Si2–O1", "group": "OH", "length_ang": 1.623, "bond_order": 0.77, "charge": -0.91, "hydrogen_bonds_accepted": 1, "angle_from_the_leaving_atom": 42}, {"atoms": "Si2–O3", "group": "OH", "length_ang": 1.627, "bond_order": 0.77, "charge": -0.91, "hydrogen_bonds_accepted": 0, "angle_from_the_leaving_atom": 105}, {"atoms": "Si2–O4", "group": "OH", "length_ang": 1.617, "bond_order": 0.78, "charge": -0.92, "hydrogen_bonds_accepted": 1, "angle_from_the_leaving_atom": 81}, {"atoms": "Si2–F6", "group": "F", "length_ang": 1.614, "bond_order": 0.61, "charge": -0.59, "hydrogen_bonds_accepted": 0, "angle_from_the_leaving_atom": 141}], "imaginary_modes_counted_as_real_per_cm": ["7i"]}, {"point": "saddle 3", "what": "Between the two ends of its descents, H12 moves from O1 to Ge5 and H18 moves from O9 to F7.", "unstable_mode_per_cm": "1244i", "that_mode_mostly_changes": ["O1–H12", "Ge5–H12"], "free_energy_at_25_C_kJ_per_mol": {"ωB97M-V": 31.8, "PBE0-D3(BJ)": 25.8, "r²SCAN-D4": 9.7, "LC-ωPBE-D3(BJ)": 44.8, "ωB97M-V in C-PCM": 32.8}, "energy_without_thermal_terms_by_ωB97M-V_kJ_per_mol": -13.1, "centre": "Si2", "centre's_charge": 1.96, "centre's_neighbours": [{"atoms": "Si2–Ge5", "group": "GeH₃, which leaves", "length_ang": 4.156, "bond_order": 0, "charge": -0.12}, {"atoms": "Si2–O1", "group": "OH", "length_ang": 1.6, "bond_order": 0.87, "charge": -0.99, "hydrogen_bonds_accepted": 1, "angle_from_the_leaving_atom": 39}, {"atoms": "Si2–O3", "group": "OH", "length_ang": 1.637, "bond_order": 0.75, "charge": -0.92, "hydrogen_bonds_accepted": 0, "angle_from_the_leaving_atom": 108}, {"atoms": "Si2–O4", "group": "OH", "length_ang": 1.63, "bond_order": 0.75, "charge": -0.92, "hydrogen_bonds_accepted": 1, "angle_from_the_leaving_atom": 82}, {"atoms": "Si2–F6", "group": "F", "length_ang": 1.626, "bond_order": 0.6, "charge": -0.6, "hydrogen_bonds_accepted": 0, "angle_from_the_leaving_atom": 141}], "other_changing_bonds": [{"atoms": "O1–H12", "length_ang": 1.237, "bond_order": 0.38}, {"atoms": "Ge5–H12", "length_ang": 1.855, "bond_order": 0.54}, {"atoms": "F7–H18", "length_ang": 1.121, "bond_order": 0.43}, {"atoms": "O9–H18", "length_ang": 1.231, "bond_order": 0.4}]}, {"point": "the products' complex", "molecules": "SiH₃O₃F + GeH₄ + F⁻ + NH₄⁺ + 3 H₂O", "free_energy_at_25_C_kJ_per_mol": {"ωB97M-V": -90.4, "PBE0-D3(BJ)": -80.6, "r²SCAN-D4": -92.0, "LC-ωPBE-D3(BJ)": -81.8, "ωB97M-V in C-PCM": -85.3}, "energy_without_thermal_terms_by_ωB97M-V_kJ_per_mol": -150.2, "centre": "Si2", "centre's_charge": 2.0, "centre's_neighbours": [{"atoms": "Si2–Ge5", "group": "GeH₄, which leaves", "length_ang": 4.793, "bond_order": 0, "charge": 0.4}, {"atoms": "Si2–O1", "group": "OH", "length_ang": 1.612, "bond_order": 0.8, "charge": -0.94, "hydrogen_bonds_accepted": 0}, {"atoms": "Si2–O3", "group": "OH", "length_ang": 1.642, "bond_order": 0.72, "charge": -0.89, "hydrogen_bonds_accepted": 1}, {"atoms": "Si2–O4", "group": "OH", "length_ang": 1.612, "bond_order": 0.81, "charge": -0.95, "hydrogen_bonds_accepted": 0}, {"atoms": "Si2–F6", "group": "F", "length_ang": 1.611, "bond_order": 0.62, "charge": -0.59, "hydrogen_bonds_accepted": 0}], "imaginary_modes_counted_as_real_per_cm": ["50i"]}], "barrier": {"at_25_C_kJ_per_mol": {"ωB97M-V": 41.5, "PBE0-D3(BJ)": 44.8, "r²SCAN-D4": 40.0, "LC-ωPBE-D3(BJ)": 61.1, "ωB97M-V in C-PCM": 49.3}, "range_over_the_methods_kJ_per_mol": 21.1, "that_range_as_percent_of_ωB97M-V's_barrier": 51, "by_ωB97M-V_it_runs": "from the separate reactants to saddle 1", "its_parts_by_ωB97M-V_kJ_per_mol": {"energy_in_a_vacuum": -34.0, "the_continuum": 8.4, "zero_point_energy": 12.1, "thermal_enthalpy": -2.0, "minus_T_times_entropy": 57.0}, "the_same_rise_by_the_structures'_B3LYP-D4_kJ_per_mol": 48.6}, "rates": [{"celsius": 25, "barrier_by_ωB97M-V_kJ_per_mol": 41.5, "log10_of_the_rate_per_second_with_1_mol_per_L_of_etchant_with_its_parts_together": {"ωB97M-V": 5.5, "PBE0-D3(BJ)": 4.9, "r²SCAN-D4": 5.8, "LC-ωPBE-D3(BJ)": 2.1, "ωB97M-V in C-PCM": 4.2}}, {"celsius": 80, "barrier_by_ωB97M-V_kJ_per_mol": 52.5, "log10_of_the_rate_per_second_with_1_mol_per_L_of_etchant_with_its_parts_together": {"ωB97M-V": 5.1, "PBE0-D3(BJ)": 4.6, "r²SCAN-D4": 5.3, "LC-ωPBE-D3(BJ)": 2.3, "ωB97M-V in C-PCM": 3.9}}], "net_reaction": {"about": "That bond's reaction with the neutral reagent, between separate molecules in the continuum with no explicit water, each at 1 mol/L but for water, which is pure. Against eight measured equilibria, ωB97M-V's net reactions are 28 kJ/mol (109%) too favourable for the four in which HF replaces a borate's OH, and 6 (47%) off on average for the rest. Against the NBS tables (Wagman et al., J. Phys. Chem. Ref. Data 11, Suppl. 2, 1982), ωB97M-V in SMD hydrates a lone HF 14 kJ/mol (43%) too weakly, and a water 4 kJ/mol (16%) too strongly, which by itself makes the side with HF too high.", "smiles": "F + O[Si](O)(O)[GeH3] >> O[Si](O)(O)F + [GeH4]", "free_energy_at_25_C_kJ_per_mol": {"ωB97M-V": -145.7, "PBE0-D3(BJ)": -129.1, "r²SCAN-D4": -145.1, "LC-ωPBE-D3(BJ)": -136.2, "CCSD(T)": -143.8, "ωB97M-V in C-PCM": -147.5}, "energy_without_thermal_terms_by_ωB97M-V_kJ_per_mol": -137.9}, "starts_in_the_search": 9283, "series": ["Si–GeH₃, with OH or GeH₃ on the centre, in which what changes is the number of GeH₃ groups on the centre", "Si–GeH₃, with H or OH on the centre, in which what changes is the number of OH groups on the centre", "Si–GeH₃, with OH or F on the centre, in which what changes is the number of F groups on the centre", "M(OH)₃–M′H₃, in which what changes is the elements M and M′", "Si(OH)₃–GeH₃ with each etchant"], "structures_ang": {"the separate cluster": ["O -0.523 -1.989 -0.038", "Si 0.410 -0.636 0.072", "O 1.190 -0.722 1.519", "O 1.567 -0.769 -1.092", "Ge -0.868 1.366 -0.151", "H -1.134 -2.079 -0.785", "H 0.675 -0.618 2.335", "H 2.160 -0.019 -1.254", "H -1.792 1.560 1.068", "H -1.745 1.314 -1.419", "H 0.060 2.593 -0.255"], "the reactants' complex": ["O 1.165 -0.502 -1.145", "Si -0.403 -0.990 -1.351", "O -1.254 0.330 -1.821", "O -0.959 -1.670 0.037", "Ge -0.628 -2.623 -3.066", "F 1.592 0.244 2.531", "F -0.569 -0.498 2.384", "N 1.472 1.952 0.266", "O -2.360 1.474 2.127", "O 2.725 -1.535 0.772", "O -1.278 2.463 -0.134", "H 1.738 -0.997 -0.496", "H -1.283 1.133 -1.237", "H -0.805 -1.229 0.910", "H -2.095 -3.072 -3.239", "H -0.143 -2.074 -4.424", "H 0.211 -3.877 -2.742", "H 0.549 -0.109 2.481", "H 1.607 1.538 1.205", "H 1.544 1.179 -0.424", "H 2.175 2.674 0.087", "H 0.509 2.345 0.189", "H -1.740 0.721 2.271", "H -3.227 1.064 1.988", "H 2.396 -0.958 1.496", "H 2.514 -2.438 1.055", "H -1.752 2.166 0.690", "H -1.702 3.289 -0.411"], "saddle 1": ["O -0.071 -0.696 2.949", "Si -0.234 -0.847 1.307", "O -1.705 -0.302 0.718", "O -0.493 -2.509 1.161", "Ge 1.721 -0.651 -0.035", "F -1.006 0.877 -2.953", "F 0.092 1.397 1.389", "N -0.132 2.663 -0.938", "O 2.276 2.393 2.501", "O -0.619 -3.239 -1.536", "O -2.074 -0.976 -1.898", "H 0.069 0.220 3.233", "H -1.792 0.662 0.786", "H -1.248 -2.885 1.641", "H 2.885 -0.047 0.780", "H 2.206 -2.020 -0.570", "H 1.501 0.258 -1.260", "H -1.460 0.037 -2.510", "H -0.462 2.001 -1.669", "H 0.782 3.036 -1.215", "H -0.044 2.169 -0.006", "H -0.795 3.441 -0.859", "H 2.985 1.806 2.197", "H 1.461 2.020 2.082", "H -0.538 -3.086 -0.565", "H 0.290 -3.185 -1.867", "H -2.066 -0.728 -0.939", "H -1.530 -1.808 -1.925"], "intermediate 1": ["O -1.119 0.124 -0.090", "Si -0.400 -0.242 1.480", "O 1.088 -0.458 0.673", "O -0.812 1.302 2.045", "Ge -1.819 -2.144 1.840", "F 0.457 0.787 -3.569", "F 0.419 -0.570 3.003", "N 1.544 1.697 -1.133", "O -0.257 3.361 0.301", "O -0.591 -0.976 -2.397", "O 1.374 -2.438 -1.246", "H -0.851 -0.561 -1.512", "H 1.817 -0.632 1.287", "H -0.544 1.465 2.962", "H -1.968 -2.604 3.313", "H -1.272 -3.377 1.070", "H -3.259 -1.938 1.302", "H 1.503 0.848 -0.531", "H 2.507 2.040 -1.191", "H 1.196 1.461 -2.083", "H 0.933 2.421 -0.692", "H -2.044 0.401 -0.037", "H -0.483 2.678 0.979", "H 0.129 4.097 0.801", "H 0.112 -1.625 -2.134", "H -0.029 -0.040 -3.056", "H 1.066 -3.282 -0.881", "H 1.301 -1.796 -0.501"], "saddle 2": ["O 2.104 -2.529 -0.425", "Si 0.949 -1.427 -0.054", "O 1.228 -0.374 1.186", "O -0.622 -1.774 -0.426", "Ge 0.377 -3.419 2.340", "F 1.223 -0.383 -1.276", "F -1.257 1.310 -3.109", "N 1.016 2.435 -1.970", "O 0.497 2.243 0.800", "O -2.230 1.937 0.758", "O -2.300 0.212 -1.285", "H 2.152 -3.283 0.184", "H 1.105 -0.749 2.073", "H -1.054 -2.396 0.182", "H 1.223 -4.757 2.491", "H -1.056 -4.084 2.515", "H 0.539 -2.928 3.843", "H -1.730 0.805 -2.292", "H 1.835 1.860 -2.191", "H 0.861 2.426 -0.935", "H 0.180 2.038 -2.448", "H 1.179 3.395 -2.292", "H 0.816 1.339 1.037", "H 0.926 2.851 1.421", "H -2.659 2.783 0.558", "H -1.265 2.142 0.825", "H -2.317 0.859 -0.522", "H -1.721 -0.532 -0.987"], "intermediate 2": ["O 1.003 1.565 -0.621", "Si 0.937 1.519 0.999", "O 2.132 2.315 1.765", "O 0.915 0.030 1.631", "Ge 2.851 -0.606 -2.149", "F -0.454 2.259 1.351", "F -2.216 -1.258 -0.530", "N -1.191 0.684 -2.208", "O -3.037 -0.301 1.453", "O -1.232 -0.461 3.326", "O 0.318 -2.000 0.128", "H 1.680 0.965 -1.105", "H 2.298 3.247 1.556", "H 0.709 -0.762 1.031", "H 2.110 -2.022 -1.977", "H 3.050 -0.759 -3.724", "H 4.291 -1.164 -1.754", "H -2.610 -0.783 0.428", "H -1.653 -0.053 -1.632", "H -0.809 0.265 -3.063", "H -1.872 1.407 -2.463", "H -0.414 1.104 -1.655", "H -3.201 0.648 1.319", "H -2.345 -0.373 2.193", "H -0.385 -0.329 2.842", "H -1.171 -1.346 3.718", "H 0.887 -1.985 -0.666", "H -0.591 -1.805 -0.191"], "saddle 3": ["O 1.058 1.478 -0.667", "Si 0.923 1.492 0.926", "O 2.069 2.329 1.743", "O 0.912 0.022 1.631", "Ge 2.779 -0.631 -2.127", "F -0.498 2.200 1.281", "F -2.224 -1.233 -0.527", "N -1.126 0.732 -2.177", "O -3.060 -0.317 1.471", "O -1.222 -0.419 3.328", "O 0.280 -2.070 0.164", "H 1.805 0.668 -1.229", "H 2.245 3.246 1.487", "H 0.712 -0.777 1.054", "H 2.170 -2.090 -2.005", "H 2.935 -0.561 -3.694", "H 4.266 -0.946 -1.716", "H -2.618 -0.784 0.422", "H -1.613 0.001 -1.620", "H -0.799 0.328 -3.061", "H -1.773 1.502 -2.380", "H -0.300 1.086 -1.625", "H -3.264 0.625 1.348", "H -2.358 -0.364 2.202", "H -0.382 -0.288 2.827", "H -1.148 -1.295 3.736", "H 0.849 -2.091 -0.626", "H -0.617 -1.843 -0.166"], "the products' complex": ["O -1.513 1.769 1.353", "Si 0.075 2.005 1.212", "O 0.476 1.855 -0.374", "O 1.033 1.145 2.182", "Ge 3.534 -0.398 -1.076", "F 0.311 3.539 1.644", "F -0.666 -2.115 0.276", "N -0.718 -0.419 -1.764", "O -2.579 -0.635 1.097", "O -3.555 0.033 -1.407", "O 1.224 -1.446 1.873", "H 3.920 -1.139 0.216", "H 1.419 1.831 -0.607", "H 1.121 0.148 2.055", "H 2.229 -0.985 -1.639", "H 3.332 1.097 -0.761", "H 4.661 -0.546 -2.113", "H -1.855 -1.287 0.846", "H -0.617 -1.166 -1.023", "H -0.319 -0.727 -2.655", "H -1.730 -0.209 -1.869", "H -0.235 0.434 -1.435", "H -1.912 0.852 1.291", "H -3.039 -1.006 1.865", "H -3.369 -0.182 -0.464", "H -3.804 0.970 -1.405", "H 2.066 -1.678 1.454", "H 0.512 -1.741 1.228"]}, "run_times": ["search by a learned potential (OrbMol-v2) plus a model of solvation (28 atoms): 998 s on 32 vCPUs (AMD EPYC).", "convergence of saddles, with the descents to their ends, by B3LYP-D4 in C-PCM water, in PySCF, 3 runs (28 atoms): 779 to 1,674 s each on 8 vCPUs (AMD EPYC, Intel Xeon).", "relaxation of the lowest candidates by B3LYP-D4 in C-PCM water, in PySCF, 6 runs (28 atoms): 130 to 1,708 s each on 8 vCPUs (AMD EPYC, Intel Xeon).", "vibrations by B3LYP-D4 in C-PCM water, in PySCF, 7 runs (28 atoms): 507 to 1,037 s each on 32 vCPUs (AMD EPYC).", "def2-TZVPD single points in PySCF, in four functionals in SMD water, and in ωB97M-V also in C-PCM and a vacuum, 13 runs (2 to 28 atoms): 11 to 1,986 s each on 4 vCPUs (AMD EPYC).", "search by a learned potential (OrbMol-v2) plus a model of solvation, 2 runs (11 to 17 atoms): 26 to 483 s each on 16 vCPUs (AMD EPYC).", "relaxation of the lowest candidates by B3LYP-D4 in C-PCM water, in PySCF, 5 runs (2 to 17 atoms): 12 to 150 s each on 4 vCPUs (AMD EPYC).", "vibrations by B3LYP-D4 in C-PCM water, in PySCF, 4 runs (2 to 11 atoms): 7 to 237 s each on 4 vCPUs (AMD EPYC, Intel Xeon).", "vibrations by B3LYP-D4 in C-PCM water, in PySCF (17 atoms): 161 s on 16 vCPUs (AMD EPYC).", "search by a learned potential (OrbMol-v2) plus a model of solvation, 3 runs (2 to 8 atoms): 11 to 142 s each on 4 vCPUs (AMD EPYC)."]}